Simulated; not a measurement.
{"formula": "BaMg5Si3", "space_group": "Cmcm", "property": "lattice thermal conductivity", "of": {"temperature_K": 600}, "method": {"name": "the phonons' Boltzmann equation with three-phonon, four-phonon and isotope scattering but none by electrons, and wave-like tunnelling between branches, on forces from r²SCAN", "program": "The DFT code, phono3py 4.13 and FourPhonon 1.3, with our own scripts for the force constants", "known_error": "In our test of r²SCAN near 300 K on 7 crystals with such strongly damped phonons, it was typically a factor of 1.4 from the measured value, and mostly too low. None of those was a metal or a magnet, or held hydrogen."}, "notes": ["The crystal is taken as perfectly ordered, and any mixing of its elements on one kind of site, as in a solid solution, would usually lower the conductivity, and greatly if their masses differ widely.", "The conductivity is a mean over directions, for the perfect lattice as it is at 0 K, whether or not that survives to this temperature.", "The force constants were fitted to the forces in 78 randomly displaced supercells, without the long-range forces of Born charges, which need a gap.", "In r²SCAN the crystal has no gap, or one of under 0.1 eV. Heat that electrons carry, which is most of a good metal's, is left out, and so is their scattering of phonons. In our test, InAs, InSb and black phosphorus, whose calculated gaps are under 0.1 eV, came within 13% of their measured conductivities. Cu, TiC and θ-TaN came within 15% of the lattice's part in published calculations that have that scattering, but W was 4 times as high. Al was about 2 to 3.5 times as high as published even without it. TiN, HfN, TaC and NbC, which were checked for their high values, were 4 to 9 times as high as published lattice parts.", "The strongest bonds set the cubic forces' share, which says little of a loosely held atom.", "The carriers' medians are weighted by the heat that each mode carries, and that of the free path needn't be the product of the other two. These medians follow whichever modes still carry the heat, so more scattering can raise them.", "Branches are counted from the lowest at each wavevector.", "The phonons' mesh has 390 wavevectors, and a listed mode's share of the heat is that of all its equivalent wavevectors together. The modes nearest Γ also stand for the longer waves that the mesh misses, so their shares, and those of the lowest frequencies, depend on the mesh.", "Tunnelling between branches is in the conductivity, and is left out of the shares of the heat and of the medians.", "The heat capacity and the diffusivity too are the vibrations' alone.", "The supercells' electrons are smeared by 0.2 eV, which weakens any anomaly that comes from the Fermi surface.", "Wavevectors q are in the reciprocal axes of the conventional cell."], "caution": "Some of these results are doubtful; see the notes after them.", "values": {"conductivity_W_per_m_K": 1.1, "conductivity_by_axis_W_per_m_K": {"a": 1.3, "b": 0.93, "c": 1.0}, "isotopically_pure_conductivity_W_per_m_K": 1.1, "conductivity_in_100_nm_grains_W_per_m_K": 1.0, "conductivity_by_axis_within_one_100_nm_grain_W_per_m_K": {"a": 1.2, "b": 0.89, "c": 0.9}, "frequency_below_which_heat_is_carried_in_100_nm_grains_cm-1": {"50%": 71, "90%": 245}, "percent_of_heat_by_the_lowest_three_branches_in_100_nm_grains": 40, "lattice_thermal_diffusivity_mm2_per_s": 0.62, "isochoric_heat_capacity_MJ_per_m3_K": 1.75, "heat_carriers": {"median_free_path_nm": 4.4, "median_speed_km_per_s": 2.6, "median_lifetime_ps": 2.6, "percent_of_heat_capacity_that_carries_half_the_heat": 1.1}, "frequency_below_which_heat_is_carried_cm-1": {"50%": 58, "90%": 232}, "percent_of_heat_by_frequency_cm-1": {"0 to 50": 45, "50 to 100": 20, "100 to 150": 14, "150 to 200": 8, "200 to 250": 5, "250 to 300": 4, "over 300": 4}, "percent_of_heat_by_branch": {"1": 17, "2": 16, "3": 14, "4": 5, "5": 4, "6": 2, "7 to 54": 43}, "modes_that_carry_the_most_heat": [{"branch": 3, "at": "q = (0, 0, 1/5)", "equivalent_wavevectors": 2, "frequency_cm-1": 27, "speed_km_per_s": 5.2, "lifetime_ps": 18, "percent_of_heat": 5.1}, {"branch": 3, "at": "q = (1/13, 0, 0)", "equivalent_wavevectors": 2, "frequency_cm-1": 34, "speed_km_per_s": 5.1, "lifetime_ps": 7.9, "percent_of_heat": 2.7}, {"branch": 2, "at": "q = (0, 0, 1/5)", "equivalent_wavevectors": 2, "frequency_cm-1": 22, "speed_km_per_s": 4.1, "lifetime_ps": 13, "percent_of_heat": 2.3}, {"branch": 2, "at": "q = (1/13, 0, 0)", "equivalent_wavevectors": 2, "frequency_cm-1": 24, "speed_km_per_s": 4.0, "lifetime_ps": 10, "percent_of_heat": 2.1}, {"branch": 1, "at": "q = (0, 1/3, 1/5)", "equivalent_wavevectors": 4, "frequency_cm-1": 29, "speed_km_per_s": 3.2, "lifetime_ps": 7.0, "percent_of_heat": 2.0}, {"branch": 1, "at": "q = (1/13, 0, 0)", "equivalent_wavevectors": 2, "frequency_cm-1": 16, "speed_km_per_s": 2.7, "lifetime_ps": 21, "percent_of_heat": 2.0}, {"branch": 3, "at": "q = (1/13, 0, 1/5)", "equivalent_wavevectors": 4, "frequency_cm-1": 46, "speed_km_per_s": 4.3, "lifetime_ps": 4.9, "percent_of_heat": 2.0}, {"branch": 1, "at": "q = (1/13, 1/3, 1/5)", "equivalent_wavevectors": 8, "frequency_cm-1": 32, "speed_km_per_s": 2.6, "lifetime_ps": 6.1, "percent_of_heat": 2.0}], "heat_capacity_weighted_anharmonic_linewidth_percent_of_frequency": 7.3, "cubic_forces_at_classical_thermal_displacements_percent_of_harmonic": 28, "four_phonon_percent_of_heat_carrying_phonons_scattering": 14, "tunnelling_percent_of_conductivity": 40}, "structure": {"cell": {"a": 4.404, "b": 14.418, "c": 13.126}, "sites": [["Ba", "4c", 0, 0.1613, 0.25], ["Mg", "4a", 0, 0, 0], ["Mg", "8f", 0, 0.1935, 0.563], ["Mg", "8f", 0, 0.4495, 0.1413], ["Si", "4c", 0, 0.9, 0.25], ["Si", "8f", 0, 0.3775, 0.549]], "relaxed_in": "r²SCAN", "starting_structure": "a calculated one from the Alexandria database"}, "ground_state": {"method": "r²SCAN", "program": "dft", "energy_above_hull_meV_per_atom": 37, "magnetic_order": "none"}, "notes_on_the_results": {"notes": ["The conductivity would be 12% higher without four-phonon scattering, and unchanged in the relaxation-time approximation.", "Our own correction for the longest sound waves, which phono3py's mesh samples poorly, gives 7% of the conductivity.", "The grains' walls are taken to scatter every phonon. The conductivity in grains includes 0.44 W/(m K) of tunnelling, which was calculated again with the walls' scattering added to the modes' widths. The values by axis within one grain include tunnelling.", "Tunnelling isn't calculated again for the mean values without four-phonon scattering and with one isotope of each element, but is held at 0.44 W/(m K).", "By the fitted force constants, the lowest optical mode at Γ is 51 cm⁻¹, moving the atoms mostly along b, with 99% of its kinetic energy on Ba; and the lowest mode of the waves that double the cell, at q = (0, 0, 1/2), is 39 cm⁻¹, moving the atoms mostly along b, with 67% of its kinetic energy on Ba, 21% on Mg and 12% on Si. Under 40 cm⁻¹ the fit can be off by tens of cm⁻¹, and can hide a weak instability. A mode can be low because its atoms are heavy, so these shares needn't show which atom is held most loosely.", "At 600 K its phonons are strongly damped. Heat then also shifts their frequencies, which is left out, and can change the value by a third or more.", "A separate calculation of its harmonic spectrum, by frozen waves, found no imaginary mode at its own wavevectors.", "The remaining notes are on the crystal's structure and ground state.", "The ground state's bands, in r²SCAN, touch or overlap only slightly, and that functional can close a real gap."]}, "run_times": {"this_property": ["Drawing of randomly displaced supercells: 2 s on 4 vCPUs (AMD EPYC).", "r²SCAN single point, 82 runs: from 12 s (54 atoms, 18 k-points) to 71 s (90 atoms, 16 k-points) on 16 vCPUs, summing to 44 min.", "phono3py and FourPhonon, phonon Boltzmann transport with three-phonon scattering and randomly sampled four-phonon processes, after a fit of force constants to given forces (18 atoms, 390 three-phonon q-points): 4.4 min on 16 vCPUs (AMD EPYC).", "Together these used 13 vCPU-hours."]}}